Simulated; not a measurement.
{"formula": "NaCaCeCl6", "space_group": "P-31c", "property": "refractive index and optical absorption", "method": {"name": "r²SCAN+U by independent particles, moved to HSE06's gap, without excitons, local fields, phonons or spin–orbit coupling", "program": "dft", "known_error": "We have no test on magnets, and in our tests on 54 other crystals with direct gaps over 1.2 eV, it missed the refractive index measured below the gap by 3% on average."}, "notes": ["Spin–orbit coupling, which is left out, splits a partly filled f shell, and may change the gap and this spectrum markedly.", "The onsets share the error of HSE06's gap. We have no test on such magnets, and in our tests on 44 magnetic insulators of 3d metals HSE06 missed the measured gap by 0.7 eV on average.", "The remaining notes are on the crystal's structure and ground state.", "In our tests on UO₂, CeO₂ and CeF₃, the gap in r²SCAN+U was about 1 to 3 eV too narrow (against the measured gaps in Chen and Kaltsoyannis, J. Phys. Chem. C 126, 11426, 2022; Lukens et al., Chemical Science, 2023; and Itoh et al., Journal of Luminescence, 2009).", "r²SCAN+U can choose the wrong magnetic order, or give one to a crystal that really has none."], "caution": "Some of these results are doubtful; see the notes after them.", "values": {"refractive_index_at_long_wavelengths": 1.6, "electronic_permittivity": 2.55, "refractive_index_at_589_nm": 1.61, "refractive_index_at_589_nm_by_polarisation": {"across c": 1.62, "along c": 1.59}, "birefringence_at_long_wavelengths": 0.028, "birefringence_at_589_nm": 0.029, "abbe_number": 60, "onset_of_direct_absorption_at_1_per_μm_eV": 6.21, "onset_above_band_gap_eV": 1.36, "onset_of_direct_absorption_at_10_per_μm_eV": 7.83, "direct_absorption_at_589_nm_per_μm": 0, "efficiency_of_an_ideal_solar_cell_0.5_μm_thick_by_direct_absorption_percent": 0.0}, "structure": {"cell": {"a": 7.085, "c": 12.114}, "sites": [["Na", "2b", 0, 0, 0], ["Ca", "2c", "1/3", "2/3", 0.25], ["Ce", "2d", "2/3", "1/3", 0.25], ["Cl", "12i", 0.0039, 0.3469, 0.1273]], "relaxed_in": "r²SCAN+U (U = 1 eV on Ce)", "starting_structure": "a calculated one from the Alexandria database"}, "ground_state": {"method": "r²SCAN+U", "program": "dft", "energy_above_hull_meV_per_atom": 38, "magnetic_order": "ferromagnetic", "kind_of_order_is_decided_in_this_method": false}, "notes_on_the_results": {"notes": ["Every transition is moved up by 2.68 eV, which makes the least direct gap 4.85 eV, as in HSE06. That is also its band gap.", "The transition across r²SCAN+U's least direct gap, at M, is forbidden or nearly so: its Kane energy 2|p|²/m is under 0.01 eV. No transition at that point up to 3.0 eV higher has a mean Kane energy of 1 eV.", "Direct absorption that is under 1 per μm, but can still matter in a thick piece, begins at the least direct gap of 4.85 eV.", "The polarisations' onsets lie close together: their spread, from where one reaches 1 per μm to where all do, is 0.05 eV.", "Up to 12 eV, the mean ε₂, smoothed by 0.1 eV, has peaks of 0.20 at 6.4 eV, 3.0 at 9.2 eV and 4.7 at 11.3 eV.", "The shift exceeds the gap that it corrects, so the strength of the absorption near the edge is uncertain. Where that absorption is strong, the index is uncertain too, even at long wavelengths. In a magnet one shift for all transitions is crude, and those within an ion's own shell, which colour many such crystals, are missing. r²SCAN+U misplaces the f levels of Ce, so the transitions from or to them are unreliable.", "The remaining notes are on the crystal's structure and ground state.", "The magnetic order is undecided, since the lowest states are too close to rank with confidence. The spins lie 7.1 Å or more apart and hardly couple, so they would be paramagnetic at all but the lowest temperatures."]}, "run_times": {"this_property": ["HSE06 single point with band energies (18 atoms, 18 k-points, bands at 2 k-points, spin-polarised): 4.0 min on 16 vCPUs (Intel Xeon).", "r²SCAN+U single point with independent-particle optics, 2 runs (18 atoms, 75 k-points, spin-polarised): 78 s (1 k-point for the optics, 68 empty bands) and 23 min (127 empty bands, k·p interpolation between the k-points) on 16 vCPUs (Intel Xeon).", "Together these used 7.7 vCPU-hours."]}}